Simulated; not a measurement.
{"material": "amorphous SiO₂/largely crystalline HfO₂ with an oxide layer of 75% Pr and 25% P", "family": "dipole layers between amorphous silica and largely crystalline hafnia", "design": {"dopant": "Pr", "codopant": "P", "share": 25}, "added_cations_1e14_per_cm2": {"P": 1.81, "Pr": 5.44}, "method": "Learned potentials made this structure. NEP89 quenched the two films, and PET-MAD relaxed them, and then, with every mass set to 25 u, melted the middle of the stack at 5000 K, held it at 3200 K for 4.5 ps, cooled it to 1400 K in 9 ps and then to 100 K, and relaxed it. r²SCAN in our DFT code at 500 eV (PAW, Γ point, dipole correction) then relaxed it for up to 12 steps, towards 0.12 eV/Å. Atoms tagged 0 stayed where the potentials put them, and those tagged 2 moved as one body. The undoped stacks' and crystalline oxides' values were calculated beforehand in our DFT code, with the same PAW files. A threshold shift is the vacuum step of a blank, which is the same stack with a layer of HfO₂, less this stack's. The learned potential is poor for open 4f shells, so it melted La in place of Pr, and only the DFT relaxation tells the two apart. There Pr is trivalent, with its 4f electrons held in the core, so their levels are left out of the gap. In trials with P alone, no chain of bonds joined the silica to the hafnia in 3 of 16 cells. The shift of such a cell is that of two separate faces with the oxide between them, and not of a bonded gate stack.", "check_against_measurements": "This method missed its check: for six elements, differences between mean shifts were 0.32 V off, where 0.25 was allowed and predicting no change gives 0.44. That supports a large change's direction, and not its size. The other quantities are unchecked. No measured shift was compared for P. No measured shift was compared for Pr.", "limits": "There is no silicon channel, gate metal or fixed charge, and the layer was put at the interface by hand. The potentials have no explicit long-range electrostatics. PET-MAD's energies favour large dipoles more than r²SCAN's do, so it probably exaggerates differences between layers. The slab's free faces can set its gap. The melt's height is fixed by an assumed volume for each oxide, which the added thickness mostly repeats.", "note": "This is one small glass. Its step scatters from glass to glass by 0.6 to 1.2 V, depending on the layer, so only the mean of many is a prediction. A state's shares are as our DFT code divides it among the atoms, and another division would give other shares.", "caution": "Some of these results are doubtful; see the notes after them.", "zero_of_the_shifts": "The blank only adds HfO₂ to HfO₂, which should shift nothing, yet its vacuum step lies 0.26 ± 0.05 V from that of the stack with no layer, for an unknown cause. So the zero of these shifts is unsure by about that much, and those from the blank were mostly more negative than the measured ones.", "threshold_shift_of_all_cells_V": {"mean": -0.484, "standard_error": 0.085, "cells": 127, "mean_from_the_stack_with_no_layer": -0.223}, "r2SCAN": {"vacuum_step_hafnia_less_silica_eV": -1.405, "slab_gap_eV": 4.01, "highest_filled_state_shares": {"Si": 0.02, "O": 0.94, "Hf": 0.0, "P": 0.0, "Pr": 0.03}, "lowest_empty_state_shares": {"Si": 0.0, "O": 0.4, "Hf": 0.6, "P": 0.0, "Pr": 0.0}, "threshold_shift_V": -0.014, "largest_force_left_eV_per_angstrom": 0.644, "dopants": {"P": {"effective_coordination_number": 3.87, "oxygen_bond_angstrom": 1.543, "share_of_its_oxygens_on_Si": 0.38, "share_of_its_oxygens_on_Hf": 0.12}, "Pr": {"effective_coordination_number": 5.57, "oxygen_bond_angstrom": 2.409, "share_of_its_oxygens_on_Si": 0.45, "share_of_its_oxygens_on_Hf": 0.52}}, "Si_O_Si_bridges": 40, "oxygens_on_one_Si": 16, "O_O_bonds": 0}, "structure_from_the_learned_potentials": {"cell_angstrom": [10.5, 10.5, 30.0], "elements": "Si O O Si Si Si Si O O Si Si O Si O O O O O O Si O O Si O O O O Si O Si O Si O O O O O O Si O O O Si O Si O Si Si O Si O Si Si O O Si O O O O O O O Si O Si O O O O O O O O O Hf Hf Hf O O O Hf O Hf O Hf O Hf Hf Hf O O O Hf O O Hf Hf O O Hf Hf O O O Hf O O Hf O O Hf O O O O O Hf Hf O O Hf O O Hf O O Hf Hf O O O O O O O O O O O Hf O O O O O O P Pr O O O Pr Pr Pr Pr O O P O O Pr O O O O", "tags": "0001100000110101011101100110010111110111010011111000110111100100101010101212122222122221221121121121212111221112112121221122122221112112112111221111111111111111111111", "positions_angstrom": [[0.76, 0.581, 6.078], [4.452, 4.374, 8.244], [8.65, 3.185, 6.967], [1.047, 1.469, 12.919], [9.699, 5.521, 10.32], [4.683, 7.5, 6.777], [5.706, 1.906, 6.17], [0.191, 9.733, 6.784], [2.17, 0.05, 5.425], [8.631, 1.666, 6.378], [6.855, 6.279, 10.85], [4.124, 7.834, 10.89], [9.533, 9.768, 7.927], [0.078, 7.073, 13.935], [4.379, 6.017, 6.164], [0.243, 5.468, 11.577], [1.183, 1.844, 7.003], [2.301, 1.47, 11.842], [8.312, 5.659, 11.096], [6.946, 8.721, 16.061], [5.341, 3.475, 5.906], [5.766, 0.044, 9.84], [6.9, 8.536, 13.101], [3.704, 10.429, 7.68], [3.813, 7.754, 8.133], [8.41, 8.902, 13.217], [10.132, 6.886, 9.496], [9.352, 4.511, 7.571], [2.787, 3.875, 6.267], [8.493, 6.247, 17.201], [4.206, 8.718, 5.787], [0.63, 6.816, 12.44], [10.192, 9.65, 9.414], [6.524, 7.221, 12.188], [1.962, 5.104, 14.747], [8.2, 7.684, 16.451], [7.197, 1.58, 5.627], [5.924, 9.732, 12.426], [3.254, 4.325, 9.359], [5.662, 5.238, 10.874], [8.646, 0.603, 7.62], [3.526, 3.662, 10.867], [1.56, 3.396, 7.214], [2.054, 3.38, 8.76], [3.246, 7.442, 9.614], [3.444, 8.015, 14.476], [0.31, 8.278, 10.022], [3.605, 2.042, 11.092], [1.882, 8.328, 9.672], [7.62, 7.162, 7.926], [9.89, 1.242, 5.384], [4.726, 0.668, 8.71], [6.141, 0.484, 11.394], [1.162, 0.003, 13.568], [8.622, 8.436, 7.923], [2.106, 3.521, 15.125], [7.014, 7.035, 9.42], [3.633, 1.421, 9.624], [4.574, 4.628, 17.002], [9.582, 4.357, 9.167], [0.354, 4.46, 6.935], [0.194, 8.206, 11.639], [4.675, 0.869, 5.45], [4.265, 4.461, 6.619], [5.761, 8.381, 17.126], [3.661, 10.243, 6.055], [2.839, 5.842, 9.709], [8.454, 5.859, 7.342], [8.213, 3.268, 12.737], [5.608, 1.663, 7.787], [1.634, 3.133, 16.581], [6.298, 7.531, 7.039], [4.783, 5.135, 20.956], [6.502, 1.508, 24.613], [6.99, 7.088, 19.768], [5.064, 1.507, 23.087], [6.299, 1.37, 19.483], [10.32, 5.002, 23.083], [6.177, 10.256, 22.8], [8.947, 5.001, 24.551], [3.651, 6.762, 22.608], [10.314, 1.506, 23.084], [10.077, 4.983, 20.89], [5.062, 8.508, 23.093], [3.649, 10.26, 22.605], [7.65, 10.255, 24.185], [8.909, 3.247, 22.6], [3.197, 6.859, 20.544], [7.652, 6.754, 24.186], [7.653, 3.252, 24.183], [2.298, 9.952, 18.444], [9.497, 5.385, 16.25], [3.691, 8.512, 24.565], [0.651, 6.335, 15.731], [4.845, 1.445, 21.027], [8.902, 6.757, 22.601], [3.349, 10.392, 20.326], [8.967, 10.359, 20.507], [1.25, 8.507, 24.612], [9.474, 6.47, 18.544], [2.4, 6.757, 24.19], [8.897, 3.112, 20.326], [6.186, 3.255, 22.792], [10.145, 1.495, 20.916], [0.66, 8.147, 16.698], [3.729, 3.22, 20.534], [0.936, 3.254, 22.792], [6.508, 5.003, 24.613], [0.862, 5.073, 18.87], [4.743, 8.51, 20.913], [10.099, 10.086, 18.873], [2.402, 3.254, 24.186], [7.292, 9.924, 19.459], [4.853, 10.435, 18.957], [0.929, 6.756, 22.799], [2.25, 8.731, 20.62], [0.927, 10.258, 22.799], [8.768, 6.549, 20.519], [2.398, 10.258, 24.189], [8.943, 8.507, 24.556], [7.133, 5.48, 17.52], [5.797, 8.591, 19.179], [3.693, 1.507, 24.562], [3.658, 3.253, 22.604], [5.932, 5.182, 19.131], [6.178, 6.758, 22.802], [1.256, 5.004, 24.612], [10.314, 8.507, 23.085], [5.069, 5.004, 23.089], [4.442, 6.82, 18.895], [10.251, 3.4, 18.811], [9.678, 8.415, 20.868], [8.899, 10.257, 22.598], [5.27, 3.217, 19.2], [1.292, 6.84, 19.725], [6.503, 8.506, 24.616], [2.495, 1.719, 20.022], [7.551, 10.185, 16.083], [1.25, 1.51, 24.614], [10.123, 0.953, 16.256], [0.898, 8.619, 18.746], [1.819, 5.848, 17.309], [3.696, 5.006, 24.558], [8.943, 1.501, 24.558], [6.3, 8.253, 14.62], [7.661, 1.078, 11.542], [5.09, 5.29, 14.715], [4.952, 4.036, 15.63], [4.213, 5.714, 12.476], [4.966, 1.558, 11.848], [2.468, 4.68, 19.97], [7.846, 2.272, 18.545], [0.984, 1.468, 18.014], [3.988, 6.91, 16.312], [3.035, 9.105, 12.694], [8.214, 2.102, 16.15], [6.125, 3.108, 15.646], [10.112, 1.662, 12.102], [8.596, 1.856, 12.623], [7.606, 1.529, 20.946], [2.225, 6.869, 12.424], [9.828, 9.601, 14.899], [7.577, 4.71, 20.25], [3.747, 3.218, 14.987], [1.348, 2.681, 13.94], [8.548, 1.072, 13.932]]}, "structure_after_r2SCAN": {"cell_angstrom": [10.5, 10.5, 30.0], "elements": "Si O O Si Si Si Si O O Si Si O Si O O O O O O Si O O Si O O O O Si O Si O Si O O O O O O Si O O O Si O Si O Si Si O Si O Si Si O O Si O O O O O O O Si O Si O O O O O O O O O Hf Hf Hf O O O Hf O Hf O Hf O Hf Hf Hf O O O Hf O O Hf Hf O O Hf Hf O O O Hf O O Hf O O Hf O O O O O Hf Hf O O Hf O O Hf O O Hf Hf O O O O O O O O O O O Hf O O O O O O P Pr O O O Pr Pr Pr Pr O O P O O Pr O O O O", "tags": "0001100000110101011101100110010111110111010011111000110111100100101010101212122222122221221121121121212111221112112121221122122221112112112111221111111111111111111111", "positions_angstrom": [[0.76, 0.581, 6.078], [4.452, 4.374, 8.244], [8.65, 3.185, 6.967], [0.951, 1.159, 12.981], [9.526, 5.469, 10.34], [4.683, 7.5, 6.777], [5.706, 1.906, 6.17], [0.191, 9.733, 6.784], [2.17, 0.05, 5.425], [8.631, 1.666, 6.378], [6.718, 6.086, 10.723], [3.781, 8.009, 10.824], [9.533, 9.768, 7.927], [-0.104, 6.821, 13.751], [4.379, 6.017, 6.164], [0.165, 5.381, 11.483], [1.183, 1.844, 7.003], [2.097, 1.392, 11.819], [8.118, 5.373, 11.099], [7.02, 7.884, 15.926], [5.341, 3.475, 5.906], [5.747, 0.059, 9.864], [6.89, 8.334, 12.867], [3.704, 10.429, 7.68], [3.813, 7.754, 8.133], [8.398, 8.686, 12.67], [9.767, 6.934, 9.653], [9.352, 4.511, 7.571], [2.787, 3.875, 6.267], [8.47, 5.237, 16.937], [4.206, 8.718, 5.787], [0.643, 6.687, 12.326], [10.127, 9.669, 9.447], [6.306, 7.067, 11.989], [1.975, 4.693, 14.767], [8.054, 6.579, 16.164], [7.197, 1.58, 5.627], [5.828, 9.588, 12.414], [3.275, 4.291, 9.391], [5.497, 5.094, 10.692], [8.646, 0.603, 7.62], [3.428, 3.565, 10.911], [1.56, 3.396, 7.214], [2.054, 3.38, 8.76], [3.074, 7.419, 9.518], [3.869, 7.38, 14.241], [0.197, 8.24, 9.974], [3.44, 1.936, 11.109], [1.613, 8.068, 9.24], [7.62, 7.162, 7.926], [9.89, 1.242, 5.384], [4.726, 0.668, 8.71], [5.997, 0.407, 11.457], [1.206, -0.314, 13.565], [8.622, 8.436, 7.923], [1.992, 3.118, 15.216], [6.991, 6.942, 9.388], [3.594, 1.382, 9.617], [4.645, 3.948, 16.86], [9.582, 4.357, 9.167], [0.354, 4.46, 6.935], [0.459, 8.157, 11.578], [4.675, 0.869, 5.45], [4.265, 4.461, 6.619], [5.745, 7.487, 16.859], [3.661, 10.243, 6.055], [2.832, 5.801, 9.733], [8.454, 5.859, 7.342], [8.296, 2.982, 13.327], [5.608, 1.663, 7.787], [1.5, 2.951, 16.729], [6.298, 7.531, 7.039], [4.616, 4.139, 20.622], [6.303, 0.494, 24.296], [6.923, 6.06, 19.327], [4.865, 0.493, 22.77], [6.183, 0.38, 19.152], [10.121, 3.988, 22.766], [5.978, 9.242, 22.483], [8.748, 3.987, 24.234], [3.452, 5.748, 22.29], [10.115, 0.492, 22.767], [9.903, 3.95, 20.618], [4.863, 7.494, 22.775], [3.45, 9.246, 22.287], [7.451, 9.241, 23.868], [8.71, 2.233, 22.282], [3.061, 5.821, 20.221], [7.453, 5.74, 23.868], [7.454, 2.238, 23.866], [2.16, 8.997, 18.131], [9.617, 4.478, 16.021], [3.492, 7.498, 24.248], [0.453, 5.913, 15.454], [4.702, 0.444, 20.694], [8.703, 5.743, 22.283], [3.228, 9.395, 19.976], [8.827, 9.336, 20.19], [1.051, 7.493, 24.295], [9.44, 5.547, 18.262], [2.201, 5.743, 23.872], [8.721, 2.157, 20.033], [5.986, 2.241, 22.474], [10.003, 0.517, 20.522], [0.296, 7.684, 16.327], [3.599, 2.226, 20.193], [0.737, 2.24, 22.475], [6.309, 3.989, 24.295], [0.82, 4.107, 18.329], [4.622, 7.514, 20.632], [9.995, 9.05, 18.611], [2.202, 2.24, 23.869], [7.159, 8.928, 19.2], [4.732, 9.428, 18.642], [0.73, 5.742, 22.482], [2.152, 7.693, 20.228], [0.728, 9.244, 22.481], [8.674, 5.532, 20.213], [2.198, 9.244, 23.872], [8.744, 7.493, 24.238], [7.313, 4.178, 17.264], [5.692, 7.6, 18.913], [3.494, 0.493, 24.244], [3.459, 2.239, 22.286], [5.828, 4.203, 18.803], [5.978, 5.744, 22.484], [1.057, 3.99, 24.295], [10.115, 7.493, 22.768], [4.87, 3.99, 22.771], [4.346, 5.89, 18.604], [10.024, 2.541, 18.443], [9.516, 7.407, 20.611], [8.7, 9.243, 22.281], [5.145, 2.228, 18.877], [1.137, 5.734, 19.537], [6.304, 7.492, 24.298], [2.363, 0.726, 19.712], [7.774, 9.25, 16.169], [1.051, 0.496, 24.296], [10.09, 0.593, 16.036], [0.854, 7.543, 18.436], [1.665, 5.772, 17.122], [3.497, 3.992, 24.24], [8.744, 0.487, 24.24], [6.522, 7.818, 14.371], [7.46, 1.128, 11.69], [4.962, 4.512, 14.525], [4.892, 3.284, 15.474], [4.236, 5.566, 12.523], [4.755, 1.395, 11.928], [2.376, 3.637, 19.464], [7.718, 1.36, 18.264], [0.672, 0.452, 17.988], [3.858, 6.179, 16.154], [3.124, 8.876, 12.803], [8.315, 2.03, 16.092], [5.989, 2.29, 15.429], [9.922, 1.272, 12.345], [8.436, 1.564, 12.894], [7.451, 0.555, 20.63], [2.206, 6.598, 12.525], [9.622, 9.228, 14.698], [7.402, 3.735, 20.037], [3.532, 2.556, 15.081], [1.164, 2.31, 14.101], [8.181, 0.613, 14.055]]}, "notes_on_the_results": {"known_limit": "Where our DFT code holds a lanthanide's 4f shell in the core, it uses pslibrary's PAW files with an added f projector. That projector was set by agreement with VASP, so a repeat in VASP isn't wholly independent. "}, "run_times": ["melt and quench of 2 cells with the learned potential PET-MAD, 64 runs (166 atoms): 2,110 to 5,185 s each on 4 vCPUs (AMD EPYC, Intel Xeon).", "r²SCAN relaxation in our DFT code, 127 runs (166 atoms): 153 to 1,042 s each on 16 vCPUs (AMD EPYC, Intel Xeon).", "HSE06 single point in our DFT code, 4 runs (166 atoms): 473 to 722 s each on 16 vCPUs (AMD EPYC)."]}